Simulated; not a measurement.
{"formula": "KOH", "space_group": "P2_1/c", "property": "relaxed structure and ground state", "method": {"name": "r²SCAN+D4", "program": "dft", "in_general": "The crystal is relaxed with density functional theory in a plane-wave PAW code, using r²SCAN+D4, with spin. That is r²SCAN, a meta-GGA functional, with the D4 correction for dispersion forces. DFT starts from a learned potential's guess (PET-MAD or PET-OMat) where that lies near the starting structure, and from the starting structure too where the guess goes far. A few collinear magnetic orders are tried wherever a moment survives, and the relaxation keeps the starting symmetry unless such an order lowers it. All this is at 0 K, for perfectly ordered crystals, without zero-point energy, spin–orbit coupling or a Hubbard U. D4 adds an attraction between pairs of atoms, whose strength goes by their elements, their numbers of neighbours and their estimated charges, and a term for triples. For many elements the pairs' strength can change abruptly with the number of neighbours, which put steps of up to 40 meV per atom in the energies of their measured crystals as we scaled the cells. Such steps turned up with Be, Na, Mg, K, Ca, Cr, Mn, Fe, Co, Ni, Rb, Sr, Tc, Ru, Pd, In, Sn, Cs, Ba, Eu, Re, Os, Tl and Pb, though seldom with some of them. Smaller ones, of up to about 7 meV per atom, also turned up with some of the other elements, most often Mo and W.", "caveats": ["When hot, KOH is cubic, with its OH ions oriented at random. This is an ordered monoclinic form."]}, "notes": ["The dispersion term of r²SCAN+D4 can change abruptly with an atom's number of neighbours. As we scaled measured crystals' cells, this put steps of up to 12 meV per atom in the energies of some with K. We didn't check this crystal or its elements' references for such a step. One could make its cell and energy wrong."], "values": {"volume_Å3_per_atom": 13.43, "density_g_per_cm3": 2.31, "formation_energy_eV_per_atom": -1.463, "band_gap_eV": 4.61, "least_direct_gap_eV": 4.63, "magnetic_order": "none"}, "structure": {"cell": {"a": 5.582, "b": 3.956, "c": 7.811, "beta": 110.84}, "sites": [["K", "4e", 0.2205, 0.2486, 0.4308], ["O", "4e", 0.2895, 0.7314, 0.1995], ["H", "4e", 0.4327, 0.611, 0.7332]], "relaxed_in": "r²SCAN+D4", "starting_structure": "a measured one, of the deuterated compound, from the Crystallography Open Database", "before_relaxation": {"space_group": "P2_1/c", "cell": {"a": 5.903, "b": 3.942, "c": 7.922, "beta": 113.95}, "sites": [["K", "4e", 0.205, 0.243, 0.441], ["O", "4e", 0.266, 0.736, 0.211], ["H", "4e", 0.431, 0.639, 0.737]]}}, "measured": ["Measured at an unlisted temperature: a = 5.903 Å, b = 3.942 Å, c = 7.922 Å and β = 113.95° (Mach et al., Zeitschrift für anorganische und allgemeine Chemie 553, 187, 1987; COD 1538672). That crystal had deuterium in place of hydrogen. The relaxed volume is 4.3% smaller. In the measured cell, the relaxed fractional coordinates put every atom within 0.20 Å of its measured place."], "notes_on_the_results": {"notes": ["Relaxed KOH: space group P2_1/c, 12 atoms in the primitive cell, 13.43 Å³ per atom, 2.31 g/cm³", "Neighbours: K has 7 O at 2.66 to 3.24 Å. O has 1 H at 0.97 Å and 7 K at 2.66 to 3.24 Å. H has 1 O at 0.97 Å, and faces 1 O at 1.98 Å (O–H···O 177°). The shortest K–K distance is 3.52 Å.", "The strongest bonds, judged by their lengths, form a three-dimensional network, which would be layers without the K–O bonds of 3.20 Å or more.", "DFT ends in this structure both from the starting structure and from a learned potential's guess.", "Formation energy: −1.463 eV per atom, from bcc K (space group Im-3m), O₂ molecules and H₂ molecules.", "Magnetism: no moments survive from a start with parallel spins.", "Band gap (r²SCAN+D4): 4.61 eV, indirect, from the zone-boundary point k = (0.5, 0, 0) to Γ. The least direct gap is 4.63 eV, at Γ. Here k is in the reciprocal axes of the conventional cell."]}, "run_times": {"this_calculation": ["r²SCAN+D4 single point, 3 runs (12 atoms): from 11 s (240 k-points) to 20 s (60 k-points, spin-polarised) on 4 vCPUs (Intel Xeon), summing to 49 s.", "r²SCAN+D4 relaxation, 2 runs (12 atoms, 7 steps): 13 s (36 k-points) and 25 s (60 k-points) on 4 vCPUs.", "r²SCAN+D4 single point with band energies (12 atoms, 60 k-points, bands at 135 k-points): 3 s on 16 vCPUs (AMD EPYC).", "r²SCAN+D4 single point with band energies (12 atoms, 60 k-points, bands at 22 k-points): 10 s on 4 vCPUs (Intel Xeon).", "Together these used 7.3 vCPU-minutes."]}}